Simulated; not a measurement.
{"formula": "Na3PaNp3S8", "space_group": "R-3m", "property": "band gap", "method": {"name": "HSE06, without phonons or spin–orbit coupling", "program": "dft", "known_error": "We have no test on such magnets, and in our tests on four magnetic dioxides of actinides HSE06 missed the measured gap by 0.3 eV on average."}, "notes": ["The least direct gap is taken within one spin.", "Spin–orbit coupling, which is left out, splits a partly filled f shell, and may change this gap markedly.", "Coordinates of k are in the reciprocal axes of the conventional cell.", "The remaining notes are on the crystal's structure and ground state.", "Few compounds of Pa have been made, so a missing competing phase is likelier than usual.", "A partly filled 5f shell has several states in r²SCAN, and a calculation can end in one that is up to 0.1 eV per atom above the lowest, with another gap and another ranking of the magnetic orders.", "The ground state's moments on protactinium and neptunium are the spins alone, without the orbital moments that spin–orbit coupling brings. The real moments on protactinium and neptunium, and their order, may be quite different, or they may vanish.", "r²SCAN puts the filled 5f levels of protactinium and neptunium too high and the empty ones too low, so the real gap may be much wider than r²SCAN's.", "r²SCAN can choose the wrong magnetic order, or give one to a crystal that really has none."], "caution": "Some of these results are doubtful; see the notes after them.", "values": {"band_gap_eV": 1.46, "gap_type": "indirect, but nearly direct", "valence_top_at": "zone-boundary point k = (0, 0, 1.5)", "conduction_bottom_at": "Γ", "least_direct_gap_eV": 1.47, "least_direct_gap_at": "Γ", "band_gap_with_spin_orbit_eV": null}, "structure": {"cell": {"a": 8.221, "c": 19.798}, "sites": [["Na", "9d", 0.5, 0, 0.5], ["Pa", "3a", 0, 0, 0], ["Np", "9e", 0.5, 0, 0], ["S", "6c", 0, 0, 0.2563], ["S", "18h", 0.162, 0.838, 0.075]], "relaxed_in": "r²SCAN", "starting_structure": "a calculated one from the Alexandria database"}, "ground_state": {"method": "r²SCAN", "program": "dft", "energy_above_hull_meV_per_atom": 22, "band_gap_eV": 0.28, "band_gap_with_spin_orbit_eV": 0.25, "magnetic_order": "ferromagnetic"}, "notes_on_the_results": {"notes": ["Both edges belong to the majority spin.", "HSE06's state is the lower of two that were found with the d or f orbitals filled differently, by 13 meV per atom.", "HSE06 with spin–orbit coupling isn't set up here for magnets. The change that the coupling makes in r²SCAN would leave a gap of 1.43 eV, but what it does to this partly filled shell there needn't hold in HSE06."]}, "run_times": {"this_property": ["HSE06 single point with band energies, 2 runs (15 atoms, 3×3×3 k-mesh, bands at 4 k-points, spin-polarised): 12 to 15 min each on 16 vCPUs (Intel Xeon).", "PBEsol+U single point, 4 runs (15 atoms, 9 k-points, spin-polarised): 2.3 to 5.2 min each on 4 vCPUs (Intel Xeon), summing to 15 min.", "PBEsol+U search for the lowest filling of the orbitals (15 atoms, 9 k-points, spin-polarised, light settings): 4.1 min on 4 vCPUs (Intel Xeon).", "Together these used 8.5 vCPU-hours."]}}